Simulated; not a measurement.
{"formula": "ZrSe2", "space_group": "P-3m1", "property": "thermal expansion", "method": {"name": "the quasi-harmonic approximation to first order (Grüneisen's relation), by finite displacements in r²SCAN+rVV10", "program": "The DFT code for the forces and stresses, with our own scripts for the phonons and their sums", "known_error": "In our test of r²SCAN+rVV10 on four simple layered crystals, none of them a halide, a metal or a magnet, the mean coefficient was up to 15% from the measured one, and an axis's up to a third."}, "notes": ["The phonons are frozen waves at the 13 distinct wavevectors of a superlattice 15.2 Å across, in supercells of up to 12 atoms, with the crystal pulled and pushed by up to 0.8%. The modes that bend and part the layers lie in a small part of the zone, so our own scripts interpolate the force constants to a dense mesh, leaving out the long-range field of any polar mode.", "The modes and the stiffness are kept as at 0 K, so above 300 K a real crystal's coefficient usually rises further than these do.", "The full quasi-harmonic approximation, which lets the crystal soften as it swells, tends to overshoot in insulators. Here the full approximation takes each frequency as a straight line in the strain. In our test on seven cubic crystals, a fifth to a third of its rise over the first-order value came from that simplification.", "The listed modes are at the volume of 0 K, and their Grüneisen parameters are for pressure from all sides. A single mode's is less sure than a group's, above all at a low frequency.", "Left out are defects, melting and other changes of phase, and any anharmonicity beyond the modes' shift with strain.", "A mean coefficient is over the directions, and at one temperature unless a range is named. The bulk moduli are Reuss's bound. Those at 0 and 300 K are the static lattice's at those temperatures' volumes, so they have only the softening that comes from swelling. The modes are grouped by frequency, and their Grüneisen parameters are weighted by heat capacity. Those, the thermal pressures and any compliances are at the volume of 0 K with zero-point motion, and the mean coefficient is the thermal pressure over three times the modulus there.", "Wavevectors q are in the reciprocal axes of the conventional cell."], "caution": "Some of these results are doubtful; see the notes after them.", "values": {"mean_linear_expansion_at_300_K_1e-6_per_K": 14.1, "expansion_by_axis_at_300_K_1e-6_per_K": {"a": 11.2, "b": 11.2, "c": 20}, "thermal_pressure_by_axis_at_300_K_MPa_per_K": {"a": 1.8, "b": 1.8, "c": 0.93}, "compliances_at_0_K_per_TPa": {"S11 + S12": 7.28, "S13": -1.72, "S33": 28.1}, "mean_linear_expansion_by_temperature_1e-6_per_K": {"100 K": 11.3, "200 K": 13.6, "300 K": 14.1, "400 K": 14.3, "500 K": 14.4, "700 K": 14.5, "1000 K": null, "1300 K": null}, "mean_linear_expansion_from_300_to_1000_K_1e-6_per_K": null, "fully_quasi_harmonic_expansion_at_300_K_1e-6_per_K": 16.0, "mean_gruneisen_parameter_at_300_K": 0.77, "mean_frequency_by_third_of_the_modes_cm-1": {"lowest": 84, "middle": 149, "highest": 211}, "gruneisen_parameter_by_third_of_the_modes": {"lowest": 1.2, "middle": 0.6, "highest": 0.5}, "part_of_mean_expansion_by_third_of_the_modes_1e-6_per_K": {"lowest": 7.7, "middle": 3.7, "highest": 2.7}, "thermal_pressure_at_300_K_MPa_per_K": 1.2, "zero_point_swelling_percent_of_volume": 0.36, "volume_at_300_K_Å3_per_atom": 25.96, "density_at_300_K_g_per_cm3": 5.31, "static_bulk_modulus_GPa": 29, "bulk_modulus_at_0_K_GPa": 28, "bulk_modulus_at_300_K_GPa": 25, "heat_capacity_at_constant_pressure_at_300_K_J_per_K_mol_atoms": 24.0, "specific_heat_at_300_K_J_per_g_K": 0.289, "calculated_wavevectors": [{"at": "Γ", "modes_as_cm-1_and_gruneisen_parameter": [[116, 0.9], [116, 0.9], [149, 0.4], [149, 0.4], [195, 0.69], [251, 0.37]]}, {"at": "q = (0, 0, 1/4)", "modes_as_cm-1_and_gruneisen_parameter": [[17, 6.0], [17, 6.0], [32, 7.0], [118, 1.0], [118, 1.0], [148, 0.3], [148, 0.3], [192, 0.52], [264, 0.43]]}, {"at": "A", "modes_as_cm-1_and_gruneisen_parameter": [[25, 6.0], [25, 6.0], [46, 7.2], [119, 1.0], [119, 1.0], [147, 0.2], [147, 0.2], [190, 0.31], [264, 0.44]]}, {"at": "q = (1/4, 0, 0)", "modes_as_cm-1_and_gruneisen_parameter": [[43, 2.3], [65, 0.6], [104, 0.7], [124, 0.9], [145, 0.4], [159, 0.4], [188, 0.52], [214, 0.52], [253, 0.3]]}, {"at": "q = (1/4, 0, 1/4)", "modes_as_cm-1_and_gruneisen_parameter": [[48, 3.1], [67, 1.0], [103, 0.6], [125, 0.9], [144, 0.3], [160, 0.5], [186, 0.41], [212, 0.46], [252, 0.32]]}, {"at": "q = (1/4, 0, 1/2)", "modes_as_cm-1_and_gruneisen_parameter": [[49, 3.3], [67, 0.8], [101, 0.3], [125, 0.9], [146, 0.4], [161, 0.6], [186, 0.4], [217, 0.47], [242, 0.29]]}, {"at": "q = (0, 1/4, 1/4)", "modes_as_cm-1_and_gruneisen_parameter": [[44, 2.4], [65, 0.4], [102, 0.5], [124, 0.9], [146, 0.5], [159, 0.5], [187, 0.52], [220, 0.56], [242, 0.22]]}, {"at": "M", "modes_as_cm-1_and_gruneisen_parameter": [[67, 1.6], [94, 1.1], [118, 0.6], [135, 0.9], [143, 0.4], [167, 0.7], [173, 0.66], [192, 0.28], [259, 0.41]]}, {"at": "q = (1/2, 0, 1/4)", "modes_as_cm-1_and_gruneisen_parameter": [[65, 1.4], [94, 1.0], [117, 0.6], [133, 0.8], [145, 0.5], [167, 0.6], [174, 0.71], [193, 0.35], [256, 0.38]]}, {"at": "L", "modes_as_cm-1_and_gruneisen_parameter": [[63, 1.0], [93, 0.8], [117, 0.6], [132, 0.6], [145, 0.6], [168, 0.7], [174, 0.71], [194, 0.42], [254, 0.33]]}, {"at": "q = (1/4, 1/4, 0)", "modes_as_cm-1_and_gruneisen_parameter": [[62, 1.5], [109, 0.3], [135, 0.6], [148, 0.6], [150, 0.8], [170, 0.72], [187, 0.34], [205, 0.59], [239, 0.47]]}, {"at": "q = (1/4, 1/4, 1/4)", "modes_as_cm-1_and_gruneisen_parameter": [[62, 1.4], [110, 0.4], [133, 0.6], [147, 0.5], [150, 0.8], [170, 0.75], [187, 0.36], [206, 0.62], [237, 0.45]]}, {"at": "q = (1/4, 1/4, 1/2)", "modes_as_cm-1_and_gruneisen_parameter": [[61, 1.3], [112, 0.6], [131, 0.5], [146, 0.4], [149, 0.8], [170, 0.78], [187, 0.37], [207, 0.65], [235, 0.42]]}]}, "measured": ["Measured: density 5.47 g/cm³.", "Measured: density 5.48 g/cm³ (hexagonal)."], "structure": {"cell": {"a": 3.788, "c": 6.183}, "sites": [["Zr", "1a", 0, 0, 0], ["Se", "2d", "1/3", "2/3", 0.2537]], "relaxed_in": "r²SCAN+rVV10", "starting_structure": "a calculated one from the Materials Project"}, "ground_state": {"method": "r²SCAN+rVV10", "program": "dft", "energy_above_hull_meV_per_atom": 0, "magnetic_order": "none"}, "notes_on_the_results": {"notes": ["As a check, a set that samples the zone more coarsely (the 6 distinct wavevectors of a superlattice 11.4 Å across, in supercells of up to 18 atoms) gives a mean coefficient of 14.2 × 10⁻⁶/K and a mean Grüneisen parameter of 0.77, both at 300 K. Along an axis the two sets' coefficients differ by up to 0.5 × 10⁻⁶/K.", "By 1000 K its length along an axis has changed by over 1.7%, beyond which this first-order theory isn't trusted. At face value, and if the crystal stays solid, its mean coefficients in 10⁻⁶/K are 14.6 at 1000 K, 14.6 at 1300 K and an average of 14.4 from 300 to 1000 K, none of which is counted as a result.", "In the coarser set of wavevectors, the Grüneisen parameters of the groups of modes differ by up to 0.02, and their mean frequencies by up to 3%.", "No mode at these wavevectors has a negative Grüneisen parameter.", "In DFT the crystal has no imaginary mode at the wavevectors that were calculated for these numbers, at the volume that it has at rest. It is stable throughout the zone in the learned potentials PET-OMAD, PET-MAD and PET-OMat, on structures that the potentials relaxed and DFT didn't.", "A separate calculation of its harmonic spectrum, by frozen waves, found no imaginary mode at its own wavevectors.", "The remaining notes are on the crystal's structure and ground state.", "At its size, the gap in r²SCAN+rVV10 is typically 20 to 40% too narrow, by our tests, and can be under half the real one."]}, "run_times": {"this_property": ["The learned potential PET-OMAD, relaxation, and quasi-harmonic phonons in supercells (3-atom unit cell): 24 s on 4 vCPUs (AMD EPYC).", "The learned potential PET-MAD, relaxation, and quasi-harmonic phonons in supercells (3-atom unit cell): 31 s on 4 vCPUs (AMD EPYC).", "The learned potential PET-OMat, relaxation, and quasi-harmonic phonons in supercells (3-atom unit cell): 24 s on 4 vCPUs (AMD EPYC).", "r²SCAN+rVV10 single point, 28 runs (3 atoms): from 7 s (847 k-points) to 44 s (726 k-points) on 4 vCPUs, summing to 9.4 min.", "r²SCAN+rVV10 single point, 204 runs: from 6 s (6 atoms, 320 k-points) to 2.1 min (18 atoms, 132 k-points) on 16 vCPUs, summing to 93 min.", "Together these used 25 vCPU-hours."]}}